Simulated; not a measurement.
{"fragment": "chd", "formula": "C6H8", "abbreviations": {"chd": "1,3-cyclohexadiene, C6H8"}, "face": "RuAl(100)", "about": "Part of a network of reactions for the thermal atomic layer deposition of RuAl on itself. The slab was cut from the crystal at rev-vdW-DF2's lattice (a = 2.993 Å), and is 8.8 Å thick, with its lowest 57% of atoms held and Al outermost. In rev-vdW-DF2 it had the lowest surface energy of 8 endings of 5 low-index faces that aren't polar, each in its smallest cell, at chemical potentials midway between those of the film's equilibria with its two neighbouring solids. In rev-vdW-DF2's tests of this slab with Cl, CO and an adatom, a finer k-mesh than the energies' moved an energy of adsorption by up to 0.02 eV (0.9%), a wider cell (where the site was the same) by 0.02 eV (0.9%), and more held layers by 0.02 eV (1.2%), where the percentages are of those energies' mean size.", "method": "Plane-wave PAW DFT. rev-vdW-DF2 made the structures and vibrations, from starts that learned potentials proposed, and r²SCAN+rVV10, optB88-vdW and RPBE are single points on those structures. optB88-vdW is close kin to rev-vdW-DF2, so their agreement shows little, and RPBE has no dispersion, so it binds large fragments too weakly. A star marks what is adsorbed. Each fragment is alone in its cell on a clean face, where a film that grows is crowded and rough. Energies are electronic, with no zero-point energy unless they say so. The slab is Al48Ru36, with its lowest 48 atoms held, in a cell of 1.07 nm² by 25 Å, with a dipole correction. Its k-mesh is 2×2 shifted for structures and 3×3 for energies, which are extrapolated from a Gaussian smearing of 0.2 eV. Each energy had a search for lower electronic states. rev-vdW-DF2's also tested for a magnet, and the other methods have spin only where it found one. Free molecules and solids were relaxed in rev-vdW-DF2 too, in cells and meshes of their own, and each method has one cutoff for them and the slab. Atoms count as bonded within 1.22 times the sum of their covalent radii plus 0.1 Å, and hollows of different stacking aren't told apart. Wavenumbers are with the slab held still, so by the reduced mass the stretch of a bond to one of its atoms is too low, by up to about half where that atom is much the lighter.", "search": "The learned potential PET-MAD relaxed 112 starts, which were made by docking it at random sites. It then tried 96 changes to the lowest. Another learned potential relaxed 144 more starts. DFT relaxed 3 of the proposed structures.", "known_errors": ["Against 9 binding energies of H, O and small molecules on Ru, Rh and Ir, derived from measurements, the mean absolute error was 0.33 eV (29% of the mean size) in rev-vdW-DF2, 0.49 (43%) in r²SCAN+rVV10, 0.33 (29%) in optB88-vdW and 0.29 (25%) in RPBE. In rev-vdW-DF2, all of them were too strong. RPBE's error is mostly that of NH₃ and two alkanes, which it binds too weakly or not at all. In rev-vdW-DF2, 7 differences between them of over 0.2 eV (0.61 on average) were 25% off, and 100% had the right sign. So rev-vdW-DF2 missed our pass mark (0.2 eV and 25%, with differences under 50% off and 85% right in sign). Trends between faces are barely tested. No measured case had a halogen, a precursor or a large ligand, or was on Mo or a compound.", "A random 75 early fragments were searched again, about three times as hard and from another seed. In rev-vdW-DF2 that found a state over 0.1 eV lower (3% of a mean formation energy) in 6 of them, by at most 0.8 eV. The larger ones among them had had about 50 to 65 starts on PET-MAD, where later ones have 112."], "first_starts_that_became_something_else_on_PET-MAD": {"cyclo[CCHCH2CH2CHCH]* + H*": 4}, "adsorption_energy_eV": {"reaction": "chd(g) → chd*", "rev-vdW-DF2": -1.75, "r²SCAN+rVV10": -1.69, "optB88-vdW": -1.82, "RPBE": -0.72, "range": "1.10 eV, 74% of their mean size (0.13 eV without RPBE)", "signs": "agree"}, "formation_energy_eV": {"reaction": "6 CH4(g) → chd* + 8 H2(g)", "rev-vdW-DF2": 4.8, "r²SCAN+rVV10": 5.71, "optB88-vdW": 4.69, "RPBE": 6.54, "range": "1.85 eV, 34% of their mean size (1.02 eV without RPBE)", "signs": "agree"}, "desorption": {"about": "Whole, by detailed balance with an ideal gas, assuming that every collision sticks with no barrier, on 15 sites a nm². It may react sooner. The adsorbate's atoms vibrate harmonically on a rigid slab, with imaginary modes and those under 50 cm⁻¹ raised to that, which understates the entropy of what is loosely bound.", "°C": [200, 300, 400], "rev-vdW-DF2_zero_point_change_on_adsorbing_eV": -0.01, "free_energy_of_adsorption_at_10_Pa_eV": {"rev-vdW-DF2": [-0.38, -0.09, 0.19], "r²SCAN+rVV10": [-0.31, -0.03, 0.26], "optB88-vdW": [-0.44, -0.16, 0.13], "RPBE": [0.65, 0.94, 1.22]}, "log10_rate_constant_per_s": {"rev-vdW-DF2": [-0.1, 3.1, 5.3], "r²SCAN+rVV10": [0.6, 3.7, 5.8], "optB88-vdW": [-0.8, 2.5, 4.8], "RPBE": [10.9, 12.2, 13.0], "range": [11.7, 9.7, 8.2], "range_without_RPBE": [1.4, 1.2, 1.0]}}, "in_rev-vdW-DF2": {"bonded": "C to 1 Al (×3)", "bonds_to_the_slab_Å": {"C3–Al(s)": [2.4], "C5–Al(s)": [2.09], "C13–Al(s)": [2.15]}, "own_bonds_Å": {"C1–C3": 1.38, "C3–C5": 1.49, "C5–C7": 1.54, "C7–C10": 1.54, "C1–C13": 1.46, "C10–C13": 1.54}, "bader_charge_e": -1.58, "bader_charges_e": {"C1": -0.14, "C3": -0.27, "C5": -0.53, "C7": 0.05, "C10": 0.04, "C13": -0.48}, "work_function_eV": {"clean": 3.36, "with_it": 3.47}, "largest_move_of_a_slab_atom_Å": 0.29, "wavenumbers_cm-1": "97 104 125 210 253 278 334 425 505 513 568 709 750 772 811 868 894 909 934 986 1021 1040 1073 1115 1139 1184 1238 1276 1286 1316 1364 1423 1434 1505 2610 2884 2910 2931 2937 2958 3020 3046", "poses_and_their_eV_above_it_on_the_structures_mesh": [["C to 1 Al (×3)", 0.0], ["C to 1 Al (×2)", 0.3]], "structure_Å": "C1 0.00 0.00 2.42; H2 0.75 0.78 2.59; C3 0.43 -1.31 2.34; H4 1.49 -1.52 2.53; C5 -0.54 -2.44 2.27; H6 -0.08 -3.34 2.73; C7 -1.79 -2.05 3.09; H8 -1.50 -1.99 4.16; H9 -2.57 -2.83 3.02; C10 -2.40 -0.69 2.70; H11 -3.18 -0.85 1.90; H12 -3.04 -0.32 3.53; C13 -1.40 0.41 2.30; H14 -1.58 1.35 2.83; Al(s) 0.87 -0.60 0.09; Al(s) -0.78 -2.97 0.27; Al(s) -1.58 0.98 0.24"}, "run_times": ["a search for a fragment's poses with the learned potential PET-MAD (98 atoms): 694 s on 16 vCPUs (AMD EPYC).", "relaxations with a learned potential, and not DFT (98 atoms): 14 s on one shared H100.", "rev-vdW-DF2 relaxation of a slab, 4 runs (84 to 98 atoms): 28 to 121 s each on 16 vCPUs (AMD EPYC).", "rev-vdW-DF2 single point on a slab, with a search for lower electronic states, 3 runs (84 to 98 atoms): 19 to 322 s each on 16 vCPUs (AMD EPYC).", "r²SCAN+rVV10 single point on a slab, with a search for lower electronic states, 2 runs (84 to 98 atoms): 89 to 133 s each on 16 vCPUs (AMD EPYC).", "optB88-vdW single point on a slab, with a search for lower electronic states, 2 runs (84 to 98 atoms): 42 to 59 s each on 16 vCPUs (AMD EPYC).", "RPBE single point on a slab, with a search for lower electronic states, 2 runs (84 to 98 atoms): 21 to 44 s each on 16 vCPUs (AMD EPYC).", "rev-vdW-DF2 force constants of an adsorbate by finite differences in the DFT code, 3 runs (98 atoms): 362 to 558 s each on 16 vCPUs (AMD EPYC)."]}